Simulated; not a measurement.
{"formula": "MgTi2V", "space_group": "P4/mmm", "property": "plasma frequency and Fermi velocity", "method": {"name": "r²SCAN", "program": "The DFT code and BoltzTraP2 26.3.1", "known_error": "In our tests on 28 metals, its plasma frequencies missed the measured ones by 13% in the median and were mostly too high, most of all in the magnets Fe and FeSn, at 1.7 and 2.6 times the measured."}, "notes": ["BoltzTraP2 interpolated the bands from 660 irreducible k-points. The sums over the Fermi surface are at 300 K, without spin–orbit coupling. The plasma frequency is Drude's, unscreened. All electrons are taken to have one mean free path λ, which isn't calculated. Correlations that make electrons heavier are left out.", "These are the figures of the magnetic order that is given, and can change much with that order.", "The remaining notes are on the crystal's structure and ground state.", "r²SCAN can give a metal moments that are too large, or that the real one lacks, and can choose the wrong order."], "structure": {"cell": {"a": 3.16, "c": 7.132}, "sites": [["Mg", "1a", 0, 0, 0], ["Ti", "2h", 0.5, 0.5, 0.2893], ["V", "1b", 0, 0, 0.5]], "relaxed_in": "r²SCAN", "starting_structure": "a calculated one from the Alexandria database"}, "values": {"plasma_frequency_eV": 2.64, "rms_fermi_velocity_1e5_m_per_s": 2.81, "resistivity_times_mean_free_path_1e-16_ohm_m2": 21.0, "lowest_plasma_frequency_eV": 2.04, "highest_plasma_frequency_eV": 2.9, "resistivity_times_mean_free_path_along_best_axis_1e-16_ohm_m2": 17.5, "resistivity_times_mean_free_path_along_worst_axis_1e-16_ohm_m2": 35.4, "spin_polarisation_of_current_percent": -51}, "ground_state": {"method": "r²SCAN", "program": "dft", "energy_above_hull_meV_per_atom": 79, "magnetic_order": "ferromagnetic"}, "notes_on_the_results": {"notes": ["The plasma frequency is 2.90 eV in the ab plane and 2.04 along c, with a root mean square of 2.64.", "The resistivity times λ is 17.5 × 10⁻¹⁶ Ω m² in the ab plane and 35.4 along c, with a harmonic mean of 21.0.", "The mean plasma frequency is 1.31 eV for the majority spin and 2.29 eV for the minority spin, which add in squares. In these sums the two spins have 0.17 and 0.44 states per eV and atom, with root-mean-square velocities of 2.64 and 2.87 × 10⁵ m/s. With one relaxation time, the current's spin polarisation is 51%, in favour of the minority spin."]}, "run_times": {"this_property": ["r²SCAN single point with band energies, 5 runs (4 atoms, 2,904 k-points, spin-polarised): from 7 s (bands at 115 k-points) to 20 s (bands at 270 k-points) on 16 vCPUs, summing to 56 s.", "BoltzTraP2, band interpolation and Boltzmann transport, 3 runs (4 atoms): from 4 s (10 bands, 115 irreducible k-points) to 8 s (10 bands, 660 irreducible k-points) on 4 vCPUs (AMD EPYC), summing to 16 s.", "Together these used 16 vCPU-minutes."]}}